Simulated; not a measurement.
{"formula": "CsIn2PuCl6", "space_group": "P1", "property": "band gap", "method": {"name": "HSE06, without phonons or spin–orbit coupling", "program": "dft", "known_error": "We have no test on such magnets, and in our tests on four magnetic dioxides of actinides HSE06 missed the measured gap by 0.3 eV on average."}, "notes": ["The least direct gap is taken within one spin.", "Spin–orbit coupling, which is left out, splits a partly filled f shell, and may change this gap markedly.", "Coordinates of k are in the reciprocal axes of the conventional cell.", "The remaining notes are on the crystal's structure and ground state.", "A partly filled 5f shell has several states in r²SCAN, and a calculation can end in one that is up to 0.1 eV per atom above the lowest, with another gap and another ranking of the magnetic orders. An order of the 5f electrons can distort a crystal far more here than it really does: in our tests it strained a cubic one by 3.5%.", "r²SCAN puts the filled 5f levels of plutonium too high and the empty ones too low, so the real gap may be much wider than r²SCAN's, as it was by 1.5 to 2 eV in our tests of three dioxides.", "r²SCAN+rVV10 can choose the wrong magnetic order, or give one to a crystal that really has none."], "caution": "The crystal's structure or ground state is in some doubt; see the notes after the results.", "structure": {"cell": {"a": 6.977, "b": 7.03, "c": 8.448, "alpha": 66.47, "beta": 68.85, "gamma": 60.32}, "sites": [["Cs", "1a", 0, 0, 0], ["In", "1a", 0.2852, 0.248, 0.2228], ["In", "1a", 0.8615, 0.6858, 0.7246], ["Pu", "1a", 0.5982, 0.3731, 0.5175], ["Cl", "1a", 0.0282, 0.1358, 0.5689], ["Cl", "1a", 0.2434, 0.5936, 0.3548], ["Cl", "1a", 0.4915, 0.5899, 0.7652], ["Cl", "1a", 0.5057, 0.0706, 0.8321], ["Cl", "1a", 0.6803, 0.0123, 0.4129], ["Cl", "1a", 0.8055, 0.5559, 0.1927]], "relaxed_in": "r²SCAN+rVV10", "starting_structure": "a calculated one from the Alexandria database"}, "values": {"band_gap_eV": 3.16, "gap_type": "indirect", "valence_top_at": "zone-boundary point k = (0, 0.5, 0.5)", "conduction_bottom_at": "zone-boundary point k = (0.5, 0.5, 0.5)", "least_direct_gap_eV": 3.19, "least_direct_gap_at": "zone-boundary point k = (0, 0.5, 0.5)", "band_gap_with_spin_orbit_eV": null}, "ground_state": {"method": "r²SCAN+rVV10", "program": "dft", "energy_above_hull_meV_per_atom": 76, "band_gap_eV": 1.0, "band_gap_with_spin_orbit_eV": 0.86, "magnetic_order": "ferromagnetic", "kind_of_order_is_decided_in_this_method": false}, "notes_on_the_results": {"notes": ["Both edges belong to the majority spin.", "HSE06 with spin–orbit coupling isn't set up here for magnets. The change that the coupling makes in r²SCAN+rVV10 would leave a gap of 3.02 eV, but what it does to this partly filled shell there needn't hold in HSE06.", "The remaining notes are on the crystal's structure and ground state.", "The crystal's relaxation began in space group R3 with 10 atoms in the primitive cell, and didn't keep that symmetry.", "The ground state's moments on plutonium are the spins alone, without the orbital moments that spin–orbit coupling brings. The real moments on plutonium, and their order, may be quite different, or they may vanish.", "The magnetic order is undecided, since the lowest states are too close to rank with confidence."]}, "run_times": {"this_property": ["HSE06 single point with band energies, 2 runs (10 atoms, 3×3×3 k-mesh, bands at 8 k-points, spin-polarised): 9.7 to 13 min each on 16 vCPUs (Intel Xeon).", "PBEsol+U single point, 2 runs (10 atoms, 12 k-points, spin-polarised): 21 to 77 s each on 4 vCPUs (Intel Xeon).", "PBEsol+U search for the lowest filling of the orbitals (10 atoms, 12 k-points, spin-polarised, light settings): 71 s on 4 vCPUs (Intel Xeon).", "Together these used 6.1 vCPU-hours."]}}